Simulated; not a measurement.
{"material": "amorphous SiO₂/largely crystalline HfO₂ with an oxide layer of 50% Mo and 50% Yb", "family": "dipole layers between amorphous silica and largely crystalline hafnia", "design": {"dopant": "Yb", "codopant": "Mo", "share": 50}, "added_cations_1e14_per_cm2": {"Mo": 3.63, "Yb": 3.63}, "method": "Learned potentials made this structure. NEP89 quenched the two films, and PET-MAD relaxed them, and then, with every mass set to 25 u, melted the middle of the stack at 5000 K, held it at 3200 K for 4.5 ps, cooled it to 1400 K in 9 ps and then to 100 K, and relaxed it. r²SCAN in VASP at 420 eV (PAW, Γ point, dipole correction) then relaxed it for up to 12 steps, towards 0.12 eV/Å. Atoms tagged 0 stayed where the potentials put them, and those tagged 2 moved as one body. A threshold shift is the vacuum step of a blank, which is the same stack with a layer of HfO₂, less this stack's. The learned potential is poor for open 4f shells, so it melted Lu in place of Yb, and only the DFT relaxation tells the two apart. There Yb is trivalent, with its 4f electrons held in the core, so their levels are left out of the gap. Our DFT code has no PAW file of Eu, Gd or Yb with 4f in the core, so VASP calculated these cells. The undoped ones are our DFT code's.", "check_against_measurements": "This method missed its check: for six elements, differences between mean shifts were 0.32 V off, where 0.25 was allowed and predicting no change gives 0.44. That supports a large change's direction, and not its size. The other quantities are unchecked. No measured shift was compared for Mo. No measured shift was compared for Yb.", "limits": "There is no silicon channel, gate metal or fixed charge, and the layer was put at the interface by hand. The potentials have no explicit long-range electrostatics. PET-MAD's energies favour large dipoles more than r²SCAN's do, so it probably exaggerates differences between layers. The slab's free faces can set its gap. The melt's height is fixed by an assumed volume for each oxide, which the added thickness mostly repeats.", "note": "This is one small glass. Its step scatters from glass to glass by 0.6 to 1.2 V, depending on the layer, so only the mean of many is a prediction. A state's shares are of its weight inside VASP's PAW spheres, and another division would give other shares.", "zero_of_the_shifts": "The blank only adds HfO₂ to HfO₂, which should shift nothing, yet its vacuum step lies 0.26 ± 0.05 V from that of the stack with no layer, for an unknown cause. So the zero of these shifts is unsure by about that much, and those from the blank were mostly more negative than the measured ones. This layer's mean shift is negative from the blank and positive from the stack with no layer, so the calculation doesn't show which way it moves a threshold.", "threshold_shift_of_all_cells_V": {"mean": -0.118, "standard_error": 0.078, "cells": 128, "mean_from_the_stack_with_no_layer": 0.147}, "r2SCAN": {"vacuum_step_hafnia_less_silica_eV": -1.4, "slab_gap_eV": 2.665, "highest_filled_state_shares": {"O": 0.89, "Si": 0.0, "Hf": 0.09, "Yb": 0.02, "Mo": 0.0}, "lowest_empty_state_shares": {"O": 0.25, "Si": 0.01, "Hf": 0.01, "Yb": 0.03, "Mo": 0.71}, "threshold_shift_V": -0.244, "largest_force_left_eV_per_angstrom": 0.145, "dopants": {"Mo": {"effective_coordination_number": 4.24, "oxygen_bond_angstrom": 1.802, "share_of_its_oxygens_on_Si": 0.22, "share_of_its_oxygens_on_Hf": 0.33}, "Yb": {"effective_coordination_number": 5.41, "oxygen_bond_angstrom": 2.202, "share_of_its_oxygens_on_Si": 0.0, "share_of_its_oxygens_on_Hf": 0.67}}, "Si_O_Si_bridges": 46, "oxygens_on_one_Si": 4, "O_O_bonds": 0}, "structure_from_the_learned_potentials": {"cell_angstrom": [10.5, 10.5, 30.0], "elements": "O Si Si O O Si Si O O Si O O Si O O O O O Si O O O O O O O O O Si O O Si O O O Si Si O O O Si O O O Si O O Si O O Si Si Si O Si O O O O Si O O Si Si Si O Si Si O O O O O O Hf O Hf Hf O O O O Hf Hf O Hf O O O O O O Hf Hf O O Hf Hf O O Hf O O Hf Hf O O O O Hf Hf O O Hf O O Hf O O O O O Hf O O Hf O Hf O Hf O O O O Hf O O O Hf O O O O Hf Yb Yb O O O O O O O Mo O O O O O Yb O Mo Mo O O O O Mo Yb O", "tags": "01110100000101101000111101010101000000001111011110100011100101011101100111221122212122111222121122112212222111121121112212121211122222121122112111111111111111111111111111", "positions_angstrom": [[0.079, 10.281, 7.667], [7.353, 2.905, 11.514], [6.893, 5.539, 10.551], [1.153, 3.619, 9.817], [1.404, 2.57, 7.463], [6.361, 3.121, 9.001], [5.028, 10.358, 7.031], [2.867, 2.865, 5.353], [10.083, 4.404, 7.686], [9.795, 4.608, 6.075], [2.537, 8.238, 8.435], [7.521, 2.525, 9.947], [1.362, 2.436, 5.841], [9.095, 7.635, 11.554], [4.912, 0.22, 11.1], [9.0, 10.304, 5.508], [7.701, 6.687, 9.74], [5.268, 10.115, 8.61], [1.043, 3.939, 8.263], [8.203, 4.44, 5.724], [8.925, 9.074, 9.255], [5.722, 6.249, 11.409], [0.586, 2.232, 11.878], [1.03, 9.329, 10.128], [4.459, 1.349, 6.728], [10.106, 10.381, 12.149], [0.972, 0.906, 5.451], [4.401, 8.23, 10.298], [0.024, 10.211, 6.029], [2.319, 4.177, 12.128], [4.045, 9.175, 6.498], [4.679, 1.809, 10.916], [6.815, 3.069, 7.507], [0.403, 8.743, 5.508], [2.076, 5.134, 7.868], [9.358, 0.05, 8.719], [3.682, 5.298, 8.09], [0.218, 3.483, 5.314], [10.279, 6.094, 5.625], [7.656, 1.917, 5.388], [4.297, 6.707, 10.809], [0.918, 8.169, 12.485], [7.647, 4.52, 11.586], [3.096, 2.085, 10.993], [0.621, 7.326, 6.248], [3.786, 5.652, 9.693], [5.779, 2.589, 11.902], [5.367, 9.52, 10.127], [6.836, 9.038, 10.648], [2.228, 7.192, 6.038], [0.958, 9.583, 11.748], [4.264, 2.882, 6.199], [7.805, 0.562, 6.253], [8.265, 0.832, 7.798], [9.797, 1.334, 11.521], [5.042, 2.289, 9.405], [6.207, 4.683, 9.372], [6.435, 10.212, 6.249], [4.238, 3.925, 7.456], [0.096, 6.988, 11.732], [4.31, 6.599, 7.336], [0.763, 6.812, 10.231], [3.308, 7.849, 7.046], [1.795, 3.026, 11.172], [1.083, 7.981, 9.122], [9.723, 1.066, 9.918], [7.058, 3.302, 5.936], [8.144, 8.137, 10.322], [3.443, 4.724, 14.291], [5.545, 3.432, 5.319], [0.199, 7.421, 7.833], [8.491, 2.006, 12.216], [9.568, 0.081, 21.075], [5.411, 2.011, 18.606], [4.199, 3.744, 23.16], [0.317, 3.747, 24.634], [6.341, 8.939, 20.486], [3.174, 8.982, 20.053], [5.614, 5.499, 22.677], [3.085, 5.494, 22.872], [2.759, 0.243, 24.682], [1.386, 10.444, 15.221], [6.863, 1.993, 24.26], [8.439, 5.824, 19.857], [8.336, 5.494, 22.872], [6.864, 8.993, 24.26], [6.767, 6.896, 20.325], [4.296, 0.44, 21.005], [5.07, 4.996, 18.379], [8.008, 7.243, 24.684], [5.568, 3.747, 24.632], [5.612, 1.997, 22.675], [9.924, 3.516, 18.302], [1.614, 8.992, 24.262], [3.713, 9.228, 14.65], [1.682, 7.66, 20.156], [1.613, 5.493, 24.262], [4.2, 7.244, 23.161], [3.216, 5.571, 19.824], [7.58, 8.196, 16.223], [1.613, 1.993, 24.26], [0.318, 0.247, 24.633], [2.672, 1.506, 18.866], [9.451, 3.744, 23.16], [9.45, 7.246, 23.16], [0.317, 7.249, 24.636], [0.363, 1.998, 22.676], [9.714, 4.388, 20.374], [0.177, 8.234, 16.299], [9.248, 8.368, 17.516], [5.202, 5.456, 20.438], [3.086, 8.993, 22.872], [6.129, 3.288, 16.093], [6.635, 3.643, 17.922], [8.009, 0.243, 24.683], [1.826, 3.604, 20.997], [4.225, 0.505, 17.872], [5.659, 10.477, 16.468], [2.758, 7.241, 24.685], [3.085, 1.996, 22.871], [4.42, 7.564, 20.992], [8.335, 8.995, 22.872], [1.644, 1.776, 20.612], [2.759, 3.743, 24.686], [4.48, 3.642, 21.108], [9.449, 0.245, 23.159], [5.052, 9.376, 19.071], [5.602, 2.0, 20.614], [7.963, 9.07, 19.254], [4.199, 0.245, 23.159], [5.567, 0.248, 24.633], [0.364, 5.499, 22.678], [8.336, 1.995, 22.87], [5.567, 7.247, 24.636], [0.083, 8.858, 20.502], [0.364, 8.997, 22.676], [8.175, 2.317, 18.467], [9.569, 7.17, 21.127], [6.864, 5.493, 24.262], [5.614, 8.997, 22.677], [9.689, 6.91, 18.709], [6.798, 4.146, 20.126], [8.009, 3.743, 24.684], [8.696, 0.543, 19.31], [2.169, 8.283, 16.144], [1.154, 0.892, 17.377], [1.936, 6.779, 14.568], [3.297, 1.154, 16.207], [10.368, 9.785, 18.631], [3.068, 6.58, 17.105], [3.866, 1.546, 13.732], [7.006, 0.523, 20.539], [0.433, 5.716, 12.658], [2.85, 0.16, 14.194], [1.728, 10.163, 20.757], [2.22, 10.336, 12.466], [8.316, 4.839, 17.987], [0.057, 1.822, 19.356], [3.246, 3.731, 16.972], [4.296, 2.982, 15.279], [3.306, 6.727, 12.116], [3.02, 5.11, 18.029], [2.36, 5.686, 13.282], [0.218, 2.629, 16.803], [8.576, 0.041, 16.986], [2.754, 9.472, 17.992], [7.469, 10.345, 14.268], [7.255, 9.937, 15.888], [1.133, 5.503, 20.616], [1.226, 4.798, 18.416]]}, "structure_after_r2SCAN": {"cell_angstrom": [10.5, 10.5, 30.0], "elements": "O Si Si O O Si Si O O Si O O Si O O O O O Si O O O O O O O O O Si O O Si O O O Si Si O O O Si O O O Si O O Si O O Si Si Si O Si O O O O Si O O Si Si Si O Si Si O O O O O O Hf O Hf Hf O O O O Hf Hf O Hf O O O O O O Hf Hf O O Hf Hf O O Hf O O Hf Hf O O O O Hf Hf O O Hf O O Hf O O O O O Hf O O Hf O Hf O Hf O O O O Hf O O O Hf O O O O Hf Yb Yb O O O O O O O Mo O O O O O Yb O Mo Mo O O O O Mo Yb O", "tags": "01110100000101101000111101010101000000001111011110100011100101011101100111221122212122111222121122112212222111121121112212121211122222121122112111111111111111111111111111", "positions_angstrom": [[0.079, 10.281, 7.667], [7.35, 2.927, 11.517], [6.858, 5.555, 10.552], [1.142, 3.619, 9.814], [1.404, 2.57, 7.463], [6.35, 3.13, 8.998], [5.028, 10.358, 7.031], [2.867, 2.865, 5.353], [10.083, 4.404, 7.686], [9.795, 4.608, 6.075], [2.537, 8.238, 8.435], [7.515, 2.546, 9.947], [1.362, 2.436, 5.841], [9.018, 7.655, 11.563], [4.867, 0.24, 11.099], [9.0, 10.304, 5.508], [7.649, 6.712, 9.734], [5.268, 10.115, 8.61], [1.043, 3.939, 8.263], [8.203, 4.44, 5.724], [8.923, 9.074, 9.253], [5.683, 6.243, 11.419], [0.588, 2.248, 11.884], [1.045, 9.331, 10.14], [4.459, 1.349, 6.728], [10.076, 10.392, 12.135], [0.972, 0.906, 5.451], [4.382, 8.241, 10.319], [0.024, 10.211, 6.029], [2.267, 4.274, 12.108], [4.045, 9.175, 6.498], [4.669, 1.833, 10.926], [6.815, 3.069, 7.507], [0.403, 8.743, 5.508], [2.076, 5.134, 7.868], [9.358, 0.05, 8.719], [3.682, 5.298, 8.09], [0.218, 3.483, 5.314], [10.279, 6.094, 5.625], [7.656, 1.917, 5.388], [4.255, 6.72, 10.842], [0.849, 8.168, 12.475], [7.634, 4.544, 11.577], [3.102, 2.157, 11.026], [0.621, 7.326, 6.248], [3.761, 5.675, 9.697], [5.781, 2.593, 11.904], [5.332, 9.538, 10.135], [6.812, 9.079, 10.634], [2.228, 7.192, 6.038], [0.938, 9.593, 11.763], [4.264, 2.882, 6.199], [7.805, 0.562, 6.253], [8.265, 0.832, 7.798], [9.797, 1.354, 11.518], [5.037, 2.293, 9.406], [6.184, 4.691, 9.368], [6.435, 10.212, 6.249], [4.238, 3.925, 7.456], [0.008, 7.004, 11.721], [4.31, 6.599, 7.336], [0.694, 6.827, 10.229], [3.308, 7.849, 7.046], [1.784, 3.075, 11.19], [1.077, 7.987, 9.127], [9.721, 1.074, 9.913], [7.058, 3.302, 5.936], [8.101, 8.161, 10.312], [3.222, 4.797, 14.363], [5.545, 3.432, 5.319], [0.199, 7.421, 7.833], [8.499, 2.041, 12.208], [9.216, 0.212, 21.141], [4.938, 2.164, 18.72], [3.814, 3.82, 23.227], [-0.068, 3.823, 24.702], [5.899, 9.105, 20.518], [2.749, 9.059, 20.055], [5.229, 5.575, 22.745], [2.7, 5.57, 22.939], [2.374, 0.319, 24.75], [1.065, 10.508, 15.192], [6.477, 2.069, 24.328], [8.017, 5.974, 19.916], [7.951, 5.57, 22.94], [6.478, 9.069, 24.328], [6.372, 7.115, 20.401], [3.92, 0.396, 21.102], [4.672, 5.155, 18.457], [7.623, 7.318, 24.752], [5.183, 3.823, 24.7], [5.226, 2.073, 22.742], [9.488, 3.659, 18.322], [1.229, 9.068, 24.329], [3.483, 9.346, 14.856], [1.254, 7.745, 20.173], [1.228, 5.569, 24.33], [3.815, 7.32, 23.229], [2.818, 5.638, 19.905], [7.189, 8.596, 16.208], [1.228, 2.069, 24.328], [-0.068, 0.323, 24.701], [2.198, 1.513, 18.952], [9.065, 3.82, 23.228], [9.064, 7.322, 23.228], [-0.068, 7.324, 24.704], [-0.022, 2.074, 22.744], [9.348, 4.544, 20.352], [-0.194, 8.436, 16.383], [8.83, 8.59, 17.547], [4.823, 5.617, 20.504], [2.701, 9.069, 22.94], [5.811, 3.444, 16.209], [6.233, 3.807, 18.046], [7.624, 0.319, 24.75], [1.428, 3.605, 21.029], [3.774, 0.642, 17.925], [5.363, 10.901, 16.581], [2.373, 7.317, 24.752], [2.7, 2.072, 22.939], [3.99, 7.68, 21.025], [7.95, 9.071, 22.94], [1.055, 1.804, 20.657], [2.374, 3.819, 24.753], [4.19, 3.757, 21.176], [9.064, 0.321, 23.227], [4.616, 9.531, 19.088], [5.068, 1.986, 20.703], [7.475, 9.3, 19.231], [3.813, 0.321, 23.227], [5.182, 0.324, 24.7], [-0.021, 5.574, 22.745], [7.95, 2.071, 22.938], [5.182, 7.323, 24.703], [-0.316, 8.939, 20.561], [-0.022, 9.073, 22.744], [7.723, 2.476, 18.594], [9.174, 7.267, 21.2], [6.479, 5.569, 24.329], [5.229, 9.073, 22.745], [9.166, 7.136, 18.74], [6.484, 4.5, 20.156], [7.624, 3.819, 24.752], [8.27, 0.704, 19.403], [1.805, 8.373, 16.163], [0.676, 0.965, 17.373], [1.756, 6.9, 14.548], [2.864, 1.274, 16.253], [9.946, 9.9, 18.737], [2.653, 6.695, 17.19], [3.653, 1.639, 13.847], [6.599, 0.674, 20.637], [0.319, 5.725, 12.646], [2.621, 0.255, 14.31], [1.344, 10.228, 20.82], [2.159, 10.349, 12.528], [7.928, 4.976, 18.011], [-0.421, 1.948, 19.35], [2.897, 3.813, 17.075], [3.99, 3.078, 15.404], [3.267, 6.77, 12.149], [2.621, 5.209, 18.104], [2.218, 5.773, 13.292], [-0.194, 2.742, 16.848], [8.331, 0.343, 17.066], [2.347, 9.568, 17.984], [7.169, 10.793, 14.34], [6.952, 10.361, 15.96], [0.767, 5.544, 20.697], [0.824, 4.902, 18.456]]}, "run_times": ["melt and quench of 2 cells with the learned potential PET-MAD, 64 runs (170 atoms): 2,215 to 4,688 s each on 4 vCPUs (AMD EPYC, Intel Xeon).", "r²SCAN relaxation in VASP, 128 runs (170 atoms): 1,305 to 7,396 s each on 16 vCPUs (AMD EPYC, Intel Xeon).", "HSE06 single point in VASP, 4 runs (170 atoms): 1,923 to 3,424 s each on 16 vCPUs (AMD EPYC, Intel Xeon)."]}